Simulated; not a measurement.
{"subject": "A step of wet etching: the Si–Si bond of Si(SiH₃)F₂–SiH₃, attacked in water by HF₂⁻ with NH₄⁺, with 3 further water molecules", "context": "The cluster is a free molecule that stands for one site of silicon, with no lattice to hold it. The etchant is met in buffered HF. Clusters and etchants are crossed systematically, so this needn't be a workable etch, and one step's rate isn't a film's etch rate.", "cluster_smiles": "F[Si:1](F)([SiH3])[SiH3:2]", "etchant_smiles": "[F-:3].F.[NH4+]", "numbered_atoms": "1 is the centre, 2 leaves it, and 3 or an atom like it attacks. Protons on N, O, S and halogens are free to move, so the names are of the starting forms.", "total_charge": 0, "method": {"search": "A learned potential (OrbMol-v2), with a correction for the solvent that we fitted to DFT, searched at random for the complexes, intermediates and saddles, with protons passing directly or by way of the other molecules. It kept only paths on which the named etchant breaks the named bond, though a water may bind the centre too, and which leave the cluster's other bonds whole. So an attack by another of the molecules, on another bond or on a capping group may be faster. Most of that search ran on a quicker network that we taught to copy the potential, which then refined the lowest. All structures are closed shells, so no path by way of radicals, or of the solid's own electrons and holes, was searched.", "structures_and_vibrations": "B3LYP-D4 in PySCF, in a C-PCM continuum of water with SMD's radii (but at least 2 Å for metals), then converged the lowest candidates, followed each saddle downhill to both its ends by relaxations in short steps, and gave the vibrations, by differences of its forces. Its basis is def2-SVP on H to F, and def2-TZVP on heavier atoms without the main groups' f functions, with diffuse functions on N, chalcogens and halogens. Every structure, vibration and energy here is from DFT or beyond. ", "energies": "Final energies are single points by PySCF, in the def2-TZVPD basis with density fitting, in SMD's continuum of water at 25 °C, with SMD18's radii for Br and I and at least 2 Å for each metal. Elements past Kr have def2's scalar-relativistic core potentials, and there is no other relativity, no spin–orbit coupling and no counterpoise correction. The second continuum is C-PCM, with 1.2 times the van der Waals radii (1.32 Å for H, and at least 2.4 Å for metals) and no surface tensions. The values in a vacuum are on the same structures. There most ions with two or more negative charges don't bind their last electrons, which only the basis holds in. CCSD(T) is a composite estimate of its basis limit in a vacuum, with ωB97M-V's solvation energy added: Hartree–Fock in quadruple zeta, MP2's correlation extrapolated from triple and quadruple zeta (both by PySCF), and Psi4's DLPNO-CCSD(T) less its local MP2 in triple zeta, with its normal cut-offs, but for a tight one on pairs and looser ones on triples. The bases are jun-cc-pV(n+d)Z for H, B to F and Al to Cl, cc-pwCVnZ for the d block, and aug-cc-pwCVnZ less its highest diffuse shell for the heavier p block, with core potentials from Cu on. The d block's outer cores and the heavier p block's d shells are correlated, and other cores are frozen. On 14 small reactions of ours, the local approximation was 0.014 eV (0.6% of their mean size) from canonical CCSD(T) on average, and at most 0.04 eV (3%), and bound every complex a little too weakly.", "charges_and_bond_orders": "Charges, Wiberg's bond orders (both in intrinsic atomic orbitals) and frontier levels are ωB97M-V's in SMD. Atoms are numbered by their lines in that point's own structure, and angles are in degrees.", "free_energies": "A free energy adds to each method's energy the zero-point and thermal terms of a rigid rotor and harmonic oscillator, with Grimme's free-rotor entropy for soft modes, at 1 mol/L. Each state is the lowest arrangement that was found for it, with no symmetry number or entropy of conformers, so values are for one bond. Changes of conformer and of hydrogen bonds, the moves of protons away from an intermediate's centre or within the reactants' and products' complexes, and a metal's uptake of water are all taken to be fast.", "barriers_and_rates": "The barrier is the largest rise in free energy along the path, from the separate reactants, their complex, or any intermediate that is reached before that rise's top. B3LYP-D4, with estimated thermal terms, judges which minima off the path are so reached. But where such a minimum seemed deep enough to raise the barrier, and its way in lay within about 30 kJ/mol of that top, ωB97M-V at 25 °C settles it for all methods. Every method's barrier is along the path that is lowest by ωB97M-V, which needn't be its own lowest. Rates are Eyring's, with no tunnelling or recrossing. The continuum is that of pure water at 25 °C at every temperature, which is a rough stand-in for a hot or concentrated bath, and its own entropy is counted in the energy. Bringing molecules together costs a gas's entropy here, so a barrier from the separate reactants probably grows too fast with temperature, by roughly 15 kJ/mol in 100 K, and these rates give no reliable activation energy."}, "known_errors": "These calculations missed their check against measurements, in every method. On 31 measured rates of molecules in water, ωB97M-V's barriers are 13 kJ/mol (17%) off on average, which is over a hundredfold in rate. It orders 49 of 53 clearly different pairs of molecules' rates rightly, but its differences are about as far off as the measured ones are large. Against 19 etch rates of Si, Ge and their compounds, each taken as one site's barrier, it's 27 kJ/mol (30%) off, and orders only 16 of 21 clear pairs rightly, so it doesn't predict selectivities. Its 22 activation energies are 30 kJ/mol (51%) too low on average. No molecule tested an oxidation, fluoride's attack on Si, or any bond of Si or Ge but Si–O, and nothing tested HfO₂, ZrO₂, a low-k film or any III–V compound but AlN. For Si–Si and Si–H bonds, ωB97M-V's barriers are 4 kJ/mol (5%) off on average against five etch rates of silicon, in baths with no oxidant. In our own tests, three new searches in place of the one, with an earlier and less thorough way of following them up, moved 102 barriers by 4 kJ/mol (6%) on average, 13 of them by over 10, and by at most 26. Converging and vibrating the structures again in a triple-zeta basis on every atom moved 21 smaller cases' barriers by 1.2 kJ/mol (1.4%) on average, and by at most 4. The forces leave out the grid's response. Adding it, on a finer grid, moved 34 structures' free energies by 0.3 kJ/mol on average (0.4% of a typical barrier), and by at most 3.", "separate_reactants": {"about": "The zero of every level is the cluster alone at 1 mol/L, and the etchant together with its waters at 1 mol/L, each in the continuum. That leaves out the coming together of HF₂⁻ and NH₄⁺ from a dilute bath, whose free energy is +11 kJ/mol by ωB97M-V at 1 mol/L, from three waters round each.", "cluster": {"centre": "Si2", "centre's_charge": 1.17, "centre's_neighbours": [{"atoms": "Si2–Si5", "group": "SiH₃, which leaves", "length_ang": 2.356, "bond_order": 0.94, "charge": 0.35}, {"atoms": "Si2–F1", "group": "F", "length_ang": 1.63, "bond_order": 0.62, "charge": -0.58, "hydrogen_bonds_accepted": 0, "angle_from_the_leaving_atom": 108}, {"atoms": "Si2–F3", "group": "F", "length_ang": 1.63, "bond_order": 0.62, "charge": -0.58, "hydrogen_bonds_accepted": 0, "angle_from_the_leaving_atom": 108}, {"atoms": "Si2–Si4", "group": "SiH₃", "length_ang": 2.356, "bond_order": 0.94, "charge": 0.35, "angle_from_the_leaving_atom": 120}], "highest_filled_eV": -9.652, "lowest_empty_eV": 0.825}, "etchant_with_its_waters": {"molecules": "HF₂⁻ + NH₄⁺ + 3 H₂O", "highest_filled_eV": -11.541}}, "mechanism": "associative: the centre takes a new group, and the bond breaks afterwards", "lowest_path_found": [{"point": "the reactants' complex", "molecules": "Si₃H₆F₂ + HF₂⁻ + NH₄⁺ + 3 H₂O", "free_energy_at_25_C_kJ_per_mol": {"ωB97M-V": 18.3, "PBE0-D3(BJ)": 27.3, "r²SCAN-D4": 22.0, "LC-ωPBE-D3(BJ)": 21.1, "ωB97M-V in C-PCM": 23.2}, "energy_without_thermal_terms_by_ωB97M-V_kJ_per_mol": -37.6, "centre": "Si2", "centre's_charge": 1.16, "centre's_neighbours": [{"atoms": "Si2–Si5", "group": "SiH₃, which leaves", "length_ang": 2.349, "bond_order": 0.94, "charge": 0.36}, {"atoms": "Si2–F1", "group": "F", "length_ang": 1.64, "bond_order": 0.6, "charge": -0.6, "hydrogen_bonds_accepted": 0, "angle_from_the_leaving_atom": 107}, {"atoms": "Si2–F3", "group": "F", "length_ang": 1.643, "bond_order": 0.59, "charge": -0.6, "hydrogen_bonds_accepted": 0, "angle_from_the_leaving_atom": 107}, {"atoms": "Si2–Si4", "group": "SiH₃", "length_ang": 2.349, "bond_order": 0.94, "charge": 0.36, "angle_from_the_leaving_atom": 127}]}, {"point": "saddle 1", "what": "Between the two ends of its descents, Si2–F7 forms.", "unstable_mode_per_cm": "44i", "that_mode_mostly_changes": ["Si2–F7"], "free_energy_at_25_C_kJ_per_mol": {"ωB97M-V": 19.2, "PBE0-D3(BJ)": 27.2, "r²SCAN-D4": 22.5, "LC-ωPBE-D3(BJ)": 24.4, "ωB97M-V in C-PCM": 22.6}, "energy_without_thermal_terms_by_ωB97M-V_kJ_per_mol": -36.5, "centre": "Si2", "centre's_charge": 1.16, "centre's_neighbours": [{"atoms": "Si2–Si5", "group": "SiH₃, which leaves", "length_ang": 2.341, "bond_order": 0.94, "charge": 0.36}, {"atoms": "Si2–F1", "group": "F", "length_ang": 1.644, "bond_order": 0.6, "charge": -0.58, "hydrogen_bonds_accepted": 1, "angle_from_the_leaving_atom": 113}, {"atoms": "Si2–F3", "group": "F", "length_ang": 1.671, "bond_order": 0.55, "charge": -0.62, "hydrogen_bonds_accepted": 0, "angle_from_the_leaving_atom": 102}, {"atoms": "Si2–Si4", "group": "SiH₃", "length_ang": 2.345, "bond_order": 0.94, "charge": 0.34, "angle_from_the_leaving_atom": 126}, {"atoms": "Si2–F7", "group": "F", "length_ang": 2.217, "bond_order": 0.18, "charge": -0.6, "hydrogen_bonds_accepted": 2, "angle_from_the_leaving_atom": 77}]}, {"point": "intermediate 1", "what": "an adduct", "molecules": "Si₃H₆F₃⁻ + HF + NH₄⁺ + 3 H₂O", "free_energy_at_25_C_kJ_per_mol": {"ωB97M-V": 1.0, "PBE0-D3(BJ)": 4.3, "r²SCAN-D4": -1.8, "LC-ωPBE-D3(BJ)": 2.3, "ωB97M-V in C-PCM": 6.0}, "energy_without_thermal_terms_by_ωB97M-V_kJ_per_mol": -54.2, "centre": "Si2", "centre's_charge": 1.19, "centre's_neighbours": [{"atoms": "Si2–Si5", "group": "SiH₃, which leaves", "length_ang": 2.353, "bond_order": 0.93, "charge": 0.32}, {"atoms": "Si2–F1", "group": "F", "length_ang": 1.672, "bond_order": 0.56, "charge": -0.58, "hydrogen_bonds_accepted": 1, "angle_from_the_leaving_atom": 115}, {"atoms": "Si2–F3", "group": "F", "length_ang": 1.866, "bond_order": 0.36, "charge": -0.62, "hydrogen_bonds_accepted": 2, "angle_from_the_leaving_atom": 87}, {"atoms": "Si2–Si4", "group": "SiH₃", "length_ang": 2.35, "bond_order": 0.93, "charge": 0.33, "angle_from_the_leaving_atom": 127}, {"atoms": "Si2–F6", "group": "F", "length_ang": 1.715, "bond_order": 0.49, "charge": -0.65, "hydrogen_bonds_accepted": 0, "angle_from_the_leaving_atom": 95}]}, {"point": "held point 1", "what": "No clearly lower saddle was found for this part, in which Si2–Si5 breaks. So B3LYP-D4 held that bond at a series of lengths, and relaxed each structure from its neighbour, starting from an arrangement that the learned potential had searched for. This is that scan's highest point.", "scan's_lengths_ang": [2.42, 2.56, 2.72, 2.88, 3.04, 3.21, 3.38, 3.54, 3.7, 3.86], "scan's_B3LYP-D4_energies_above_a_minimum_with_the_bond_whole_kJ_per_mol": [29.6, 33.4, 43.6, 54.8, 65.1, 76.1, 78.9, 79.8, 80.1, 80.5], "free_energy_at_25_C_kJ_per_mol": {"ωB97M-V": 62.5, "PBE0-D3(BJ)": 74.2, "r²SCAN-D4": 63.2, "LC-ωPBE-D3(BJ)": 85.2, "ωB97M-V in C-PCM": 64.9}, "energy_without_thermal_terms_by_ωB97M-V_kJ_per_mol": 5.1, "centre": "Si2", "centre's_charge": 1.64, "centre's_neighbours": [{"atoms": "Si2–Si5", "group": "SiH₃, which leaves", "length_ang": 3.859, "bond_order": 0.04, "charge": -0.28}, {"atoms": "Si2–F1", "group": "F", "length_ang": 1.616, "bond_order": 0.62, "charge": -0.58, "hydrogen_bonds_accepted": 0, "angle_from_the_leaving_atom": 84}, {"atoms": "Si2–F3", "group": "F", "length_ang": 1.611, "bond_order": 0.63, "charge": -0.58, "hydrogen_bonds_accepted": 0, "angle_from_the_leaving_atom": 173}, {"atoms": "Si2–Si4", "group": "SiH₃", "length_ang": 2.33, "bond_order": 0.94, "charge": 0.34, "angle_from_the_leaving_atom": 66}, {"atoms": "Si2–F6", "group": "F", "length_ang": 1.603, "bond_order": 0.64, "charge": -0.57, "hydrogen_bonds_accepted": 0, "angle_from_the_leaving_atom": 72}]}, {"point": "intermediate 2", "what": "an intermediate with the bond broken and a new group on the centre", "molecules": "Si₂H₃F₃ + SiH₃⁻ + HF + NH₄⁺ + 3 H₂O", "free_energy_at_25_C_kJ_per_mol": {"ωB97M-V": 53.0, "PBE0-D3(BJ)": 64.5, "r²SCAN-D4": 53.4, "LC-ωPBE-D3(BJ)": 76.4, "ωB97M-V in C-PCM": 57.5}, "energy_without_thermal_terms_by_ωB97M-V_kJ_per_mol": 3.3, "centre": "Si2", "centre's_charge": 1.66, "centre's_neighbours": [{"atoms": "Si2–Si5", "group": "SiH₃, which leaves", "length_ang": 4.089, "bond_order": 0, "charge": -0.26}, {"atoms": "Si2–F1", "group": "F", "length_ang": 1.604, "bond_order": 0.64, "charge": -0.57, "hydrogen_bonds_accepted": 0, "angle_from_the_leaving_atom": 67}, {"atoms": "Si2–F3", "group": "F", "length_ang": 1.611, "bond_order": 0.63, "charge": -0.58, "hydrogen_bonds_accepted": 0, "angle_from_the_leaving_atom": 86}, {"atoms": "Si2–Si4", "group": "SiH₃", "length_ang": 2.329, "bond_order": 0.94, "charge": 0.35, "angle_from_the_leaving_atom": 68}, {"atoms": "Si2–F7", "group": "F", "length_ang": 1.609, "bond_order": 0.64, "charge": -0.58, "hydrogen_bonds_accepted": 0, "angle_from_the_leaving_atom": 170}], "imaginary_modes_counted_as_real_per_cm": ["19i"]}, {"point": "held point 2", "what": "No lower saddle was found for this part, in which Si2–F6 forms and H27 moves from F6 to O10. In its place this is the structure relaxed with Si2–F6 held apart, from which DFT falls to the bonded side when it's let go.", "force_left_on_that_bond_eV_per_ang": 0.11, "free_energy_at_25_C_kJ_per_mol": {"ωB97M-V": 61.7, "PBE0-D3(BJ)": 70.1, "r²SCAN-D4": 58.7, "LC-ωPBE-D3(BJ)": 85.4, "ωB97M-V in C-PCM": 69.3}, "energy_without_thermal_terms_by_ωB97M-V_kJ_per_mol": 11.4, "centre": "Si2", "centre's_charge": 1.67, "centre's_neighbours": [{"atoms": "Si2–Si5", "group": "SiH₃, which leaves", "length_ang": 5.034, "bond_order": 0, "charge": -0.27}, {"atoms": "Si2–F1", "group": "F", "length_ang": 1.605, "bond_order": 0.65, "charge": -0.57, "hydrogen_bonds_accepted": 0, "angle_from_the_leaving_atom": 89}, {"atoms": "Si2–F3", "group": "F", "length_ang": 1.607, "bond_order": 0.64, "charge": -0.57, "hydrogen_bonds_accepted": 1, "angle_from_the_leaving_atom": 84}, {"atoms": "Si2–Si4", "group": "SiH₃", "length_ang": 2.336, "bond_order": 0.93, "charge": 0.37, "angle_from_the_leaving_atom": 145}, {"atoms": "Si2–F6", "group": "FH", "length_ang": 3.276, "bond_order": 0, "charge": -0.61, "hydrogen_bonds_accepted": 1, "angle_from_the_leaving_atom": 87}, {"atoms": "Si2–F7", "group": "F", "length_ang": 1.601, "bond_order": 0.65, "charge": -0.57, "hydrogen_bonds_accepted": 0, "angle_from_the_leaving_atom": 31}]}, {"point": "intermediate 3", "what": "an intermediate with the bond broken and a new group on the centre", "molecules": "Si₂H₃F₄⁻ + SiH₃⁻ + NH₄⁺ + H₃O⁺ + 2 H₂O", "free_energy_at_25_C_kJ_per_mol": {"ωB97M-V": 36.6, "PBE0-D3(BJ)": 43.2, "r²SCAN-D4": 30.6, "LC-ωPBE-D3(BJ)": 55.0, "ωB97M-V in C-PCM": 51.8}, "energy_without_thermal_terms_by_ωB97M-V_kJ_per_mol": -21.0, "centre": "Si2", "centre's_charge": 1.67, "centre's_neighbours": [{"atoms": "Si2–Si5", "group": "SiH₃, which leaves", "length_ang": 5.161, "bond_order": 0, "charge": -0.27}, {"atoms": "Si2–F1", "group": "F", "length_ang": 1.727, "bond_order": 0.48, "charge": -0.62, "hydrogen_bonds_accepted": 1, "angle_from_the_leaving_atom": 69}, {"atoms": "Si2–F3", "group": "F", "length_ang": 1.737, "bond_order": 0.46, "charge": -0.62, "hydrogen_bonds_accepted": 1, "angle_from_the_leaving_atom": 113}, {"atoms": "Si2–Si4", "group": "SiH₃", "length_ang": 2.342, "bond_order": 0.9, "charge": 0.28, "angle_from_the_leaving_atom": 52}, {"atoms": "Si2–F6", "group": "F", "length_ang": 1.654, "bond_order": 0.57, "charge": -0.58, "hydrogen_bonds_accepted": 1, "angle_from_the_leaving_atom": 76}, {"atoms": "Si2–F7", "group": "F", "length_ang": 1.637, "bond_order": 0.61, "charge": -0.6, "hydrogen_bonds_accepted": 0, "angle_from_the_leaving_atom": 157}]}, {"point": "saddle 2", "what": "Between the two ends of its descents, H26 moves from O10 to O11 and H27 moves from O11 to Si5.", "unstable_mode_per_cm": "414i", "that_mode_mostly_changes": ["O11–H26", "O10–H26"], "free_energy_at_25_C_kJ_per_mol": {"ωB97M-V": 32.7, "PBE0-D3(BJ)": 38.1, "r²SCAN-D4": 24.8, "LC-ωPBE-D3(BJ)": 49.7, "ωB97M-V in C-PCM": 47.8}, "energy_without_thermal_terms_by_ωB97M-V_kJ_per_mol": -21.1, "note": "By ωB97M-V, with the thermal terms, it lies under a neighbouring minimum, and so is no barrier from that side.", "centre": "Si2", "centre's_charge": 1.67, "centre's_neighbours": [{"atoms": "Si2–Si5", "group": "SiH₃, which leaves", "length_ang": 5.128, "bond_order": 0, "charge": -0.26}, {"atoms": "Si2–F1", "group": "F", "length_ang": 1.728, "bond_order": 0.48, "charge": -0.62, "hydrogen_bonds_accepted": 1, "angle_from_the_leaving_atom": 68}, {"atoms": "Si2–F3", "group": "F", "length_ang": 1.735, "bond_order": 0.47, "charge": -0.62, "hydrogen_bonds_accepted": 1, "angle_from_the_leaving_atom": 114}, {"atoms": "Si2–Si4", "group": "SiH₃", "length_ang": 2.342, "bond_order": 0.9, "charge": 0.28, "angle_from_the_leaving_atom": 53}, {"atoms": "Si2–F6", "group": "F", "length_ang": 1.656, "bond_order": 0.57, "charge": -0.58, "hydrogen_bonds_accepted": 1, "angle_from_the_leaving_atom": 75}, {"atoms": "Si2–F7", "group": "F", "length_ang": 1.637, "bond_order": 0.61, "charge": -0.6, "hydrogen_bonds_accepted": 0, "angle_from_the_leaving_atom": 157}], "other_changing_bonds": [{"atoms": "Si5–H27", "length_ang": 2.264, "bond_order": 0.2}, {"atoms": "O10–H26", "length_ang": 1.167, "bond_order": 0.46}, {"atoms": "O11–H26", "length_ang": 1.255, "bond_order": 0.38}, {"atoms": "O11–H27", "length_ang": 1.026, "bond_order": 0.67}]}, {"point": "the products' complex", "molecules": "Si₂H₃F₄⁻ + SiH₄ + NH₄⁺ + 3 H₂O", "free_energy_at_25_C_kJ_per_mol": {"ωB97M-V": -135.8, "PBE0-D3(BJ)": -104.8, "r²SCAN-D4": -124.5, "LC-ωPBE-D3(BJ)": -117.3, "ωB97M-V in C-PCM": -129.1}, "energy_without_thermal_terms_by_ωB97M-V_kJ_per_mol": -192.0, "centre": "Si2", "centre's_charge": 1.67, "centre's_neighbours": [{"atoms": "Si2–Si5", "group": "SiH₄, which leaves", "length_ang": 4.126, "bond_order": 0, "charge": 0.57}, {"atoms": "Si2–F1", "group": "F", "length_ang": 1.639, "bond_order": 0.6, "charge": -0.6, "hydrogen_bonds_accepted": 0}, {"atoms": "Si2–F3", "group": "F", "length_ang": 1.7, "bond_order": 0.51, "charge": -0.64, "hydrogen_bonds_accepted": 0}, {"atoms": "Si2–Si4", "group": "SiH₃", "length_ang": 2.345, "bond_order": 0.9, "charge": 0.28}, {"atoms": "Si2–F6", "group": "F", "length_ang": 1.761, "bond_order": 0.44, "charge": -0.61, "hydrogen_bonds_accepted": 2}, {"atoms": "Si2–F7", "group": "F", "length_ang": 1.649, "bond_order": 0.58, "charge": -0.58, "hydrogen_bonds_accepted": 1}]}], "barrier": {"at_25_C_kJ_per_mol": {"ωB97M-V": 62.5, "PBE0-D3(BJ)": 74.2, "r²SCAN-D4": 65.0, "LC-ωPBE-D3(BJ)": 85.4, "ωB97M-V in C-PCM": 69.3}, "range_over_the_methods_kJ_per_mol": 22.9, "that_range_as_percent_of_ωB97M-V's_barrier": 37, "by_ωB97M-V_it_runs": "from the separate reactants to held point 1", "its_parts_by_ωB97M-V_kJ_per_mol": {"energy_in_a_vacuum": 38.6, "the_continuum": -33.5, "zero_point_energy": 4.4, "thermal_enthalpy": -0.2, "minus_T_times_entropy": 53.2}, "the_same_rise_by_the_structures'_B3LYP-D4_kJ_per_mol": 92.8}, "rates": [{"celsius": 25, "barrier_by_ωB97M-V_kJ_per_mol": 62.5, "log10_of_the_rate_per_second_with_1_mol_per_L_of_etchant_with_its_parts_together": {"ωB97M-V": 1.8, "PBE0-D3(BJ)": -0.2, "r²SCAN-D4": 1.4, "LC-ωPBE-D3(BJ)": -2.2, "ωB97M-V in C-PCM": 0.6}}, {"celsius": 80, "barrier_by_ωB97M-V_kJ_per_mol": 72.8, "log10_of_the_rate_per_second_with_1_mol_per_L_of_etchant_with_its_parts_together": {"ωB97M-V": 2.1, "PBE0-D3(BJ)": 0.4, "r²SCAN-D4": 2.0, "LC-ωPBE-D3(BJ)": -1.3, "ωB97M-V in C-PCM": 1.1}}], "another_path": {"mechanism": "associative: the centre takes a new group, and the bond breaks afterwards", "points": ["the reactants' complex", "saddle 1", "intermediate 1", "held point 1", "intermediate 2", {"point": "saddle 3", "what": "Between the two ends of its descents, Si2–F6 forms, H18 moves from O10 to Si5, H20 moves from F6 to O9, H23 moves from O9 to O11 and H27 moves from O11 to O10.", "unstable_mode_per_cm": "128i", "that_mode_mostly_changes": ["Si2–F6"], "free_energy_at_25_C_kJ_per_mol": {"ωB97M-V": 65.8, "PBE0-D3(BJ)": 78.5, "r²SCAN-D4": 63.7, "LC-ωPBE-D3(BJ)": 89.8, "ωB97M-V in C-PCM": 76.2}, "energy_without_thermal_terms_by_ωB97M-V_kJ_per_mol": 7.9, "centre": "Si2", "centre's_charge": 1.65, "centre's_neighbours": [{"atoms": "Si2–Si5", "group": "SiH₃, which leaves", "length_ang": 4.11, "bond_order": 0, "charge": -0.27}, {"atoms": "Si2–F1", "group": "F", "length_ang": 1.615, "bond_order": 0.63, "charge": -0.58, "hydrogen_bonds_accepted": 0, "angle_from_the_leaving_atom": 166}, {"atoms": "Si2–F3", "group": "F", "length_ang": 1.635, "bond_order": 0.59, "charge": -0.61, "hydrogen_bonds_accepted": 0, "angle_from_the_leaving_atom": 82}, {"atoms": "Si2–Si4", "group": "SiH₃", "length_ang": 2.326, "bond_order": 0.93, "charge": 0.35, "angle_from_the_leaving_atom": 75}, {"atoms": "Si2–F6", "group": "F", "length_ang": 2.327, "bond_order": 0.17, "charge": -0.63, "hydrogen_bonds_accepted": 2, "angle_from_the_leaving_atom": 98}, {"atoms": "Si2–F7", "group": "F", "length_ang": 1.609, "bond_order": 0.63, "charge": -0.57, "hydrogen_bonds_accepted": 0, "angle_from_the_leaving_atom": 59}], "other_changing_bonds": [{"atoms": "F6–H20", "length_ang": 1.353, "bond_order": 0.24}, {"atoms": "O9–H20", "length_ang": 1.063, "bond_order": 0.58}, {"atoms": "O9–H23", "length_ang": 1.057, "bond_order": 0.59}, {"atoms": "O10–H18", "length_ang": 1.023, "bond_order": 0.68}, {"atoms": "O11–H23", "length_ang": 1.446, "bond_order": 0.24}]}, "the products' complex"], "barrier_at_25_C_kJ_per_mol": {"ωB97M-V": 65.8, "PBE0-D3(BJ)": 78.5, "r²SCAN-D4": 65.6, "LC-ωPBE-D3(BJ)": 89.8, "ωB97M-V in C-PCM": 76.2}}, "net_reaction": {"about": "That bond's reaction with the neutral reagent, between separate molecules in the continuum with no explicit water, each at 1 mol/L but for water, which is pure. Against eight measured equilibria, ωB97M-V's net reactions are 28 kJ/mol (109%) too favourable for the four in which HF replaces a borate's OH, and 6 (47%) off on average for the rest. Against the NBS tables (Wagman et al., J. Phys. Chem. Ref. Data 11, Suppl. 2, 1982), ωB97M-V in SMD hydrates a lone HF 14 kJ/mol (43%) too weakly, and a water 4 kJ/mol (16%) too strongly, which by itself makes the side with HF too high.", "smiles": "F + F[Si](F)([SiH3])[SiH3] >> F[Si](F)(F)[SiH3] + [SiH4]", "free_energy_at_25_C_kJ_per_mol": {"ωB97M-V": -158.3, "PBE0-D3(BJ)": -135.7, "r²SCAN-D4": -154.2, "LC-ωPBE-D3(BJ)": -142.3, "CCSD(T)": -155.2, "ωB97M-V in C-PCM": -159.9}, "energy_without_thermal_terms_by_ωB97M-V_kJ_per_mol": -152.3}, "other_saddles_or_held_points": {"about": "These are the structures' own B3LYP-D4 energies, with no thermal terms, above the reactants' complex. None is on the paths above.", "list": [{"between": ["intermediate 1", "an adduct"], "is_a_saddle": true, "energy_kJ_per_mol": 24.0, "changing_bonds_ang": ["Si–F 2.25", "F–H 1.22", "O–H 1.14"]}, {"between": ["intermediate 3", "an adduct"], "is_a_saddle": true, "energy_kJ_per_mol": 63.7, "changing_bonds_ang": ["Si–Si 3.19"]}, {"between": ["intermediate 3", "intermediate 1"], "is_a_saddle": true, "energy_kJ_per_mol": 74.9, "changing_bonds_ang": ["Si–Si 3.45", "Si–F 2.68", "F–H 1.28", "O–H 1.09"]}]}, "starts_in_the_search": 7532, "doubts": ["Some of these results are doubtful; see the notes after them."], "series": ["Si–SiH₃, with F or SiH₃ on the centre, in which what changes is the number of SiH₃ groups on the centre", "Si(SiH₃)–SiH₃, with H or F on the centre, in which what changes is the number of F groups on the centre", "Si(SiH₃)–SiH₃, with OH or F on the centre, in which what changes is the number of F groups on the centre", "MF₂ with two M′H₃ groups, one of which leaves, in which what changes is the elements M and M′", "Si(SiH₃)F₂–SiH₃ with each etchant"], "structures_ang": {"the separate cluster": ["F 0.910 0.989 1.767", "Si 0.670 0.075 0.439", "F 2.112 -0.649 0.212", "Si 0.292 1.518 -1.384", "Si -0.909 -1.588 0.980", "H 1.452 2.432 -1.536", "H -0.944 2.298 -1.127", "H 0.124 0.700 -2.611", "H -2.196 -0.929 1.316", "H -0.420 -2.374 2.141", "H -1.090 -2.474 -0.197"], "the reactants' complex": ["F 0.269 0.555 -3.950", "Si -0.578 0.692 -2.553", "F -2.083 0.951 -3.160", "Si -0.614 -1.433 -1.555", "Si 0.095 2.702 -1.540", "F 2.269 0.143 0.704", "F 1.944 0.266 -1.573", "N -0.130 0.570 1.991", "O 2.188 -2.342 1.672", "O -2.203 0.970 0.019", "O -0.175 -2.081 3.050", "H 0.279 -2.349 -2.310", "H -1.998 -1.978 -1.611", "H -0.187 -1.391 -0.140", "H -1.039 3.666 -1.557", "H 0.522 2.507 -0.137", "H 1.218 3.289 -2.316", "H 2.100 0.212 -0.523", "H -0.898 0.752 1.314", "H -0.104 1.318 2.690", "H -0.282 -0.350 2.458", "H 0.784 0.524 1.488", "H 2.142 -2.953 0.921", "H 2.258 -1.443 1.266", "H -2.672 1.819 0.061", "H -2.907 0.307 0.097", "H 0.655 -2.285 2.549", "H -0.857 -2.637 2.644"], "saddle 1": ["F -1.989 -1.436 -0.719", "Si -1.431 -0.497 -1.948", "F -1.907 -1.512 -3.187", "Si 0.903 -0.598 -2.143", "Si -2.750 1.397 -2.343", "F 0.875 2.327 0.233", "F -0.875 0.847 -0.276", "N 2.958 0.658 1.205", "O 1.938 -1.771 2.074", "O -1.917 0.388 2.155", "O -0.759 -2.099 1.878", "H 1.439 0.752 -2.455", "H 1.320 -1.528 -3.227", "H 1.502 -1.063 -0.866", "H -1.873 2.575 -2.563", "H -3.627 1.660 -1.172", "H -3.613 1.234 -3.545", "H -1.575 0.637 1.265", "H 3.607 0.466 0.433", "H 0.954 -1.889 2.004", "H 2.207 1.289 0.867", "H 2.547 -0.249 1.552", "H -1.171 -1.231 2.109", "H 2.152 -1.970 2.998", "H 3.472 1.119 1.964", "H -1.493 1.005 2.770", "H 0.115 1.704 -0.011", "H -1.009 -2.217 0.946"], "intermediate 1": ["F 1.093 -1.252 0.908", "Si 2.025 -0.377 -0.169", "F 0.557 0.768 -0.290", "Si 3.151 1.482 0.725", "Si 1.661 -0.859 -2.443", "F 3.325 -1.478 0.024", "F -3.449 0.267 1.608", "N -0.885 1.117 2.072", "O -1.198 -2.676 0.131", "O -3.033 -0.813 -0.441", "O -1.641 0.974 -1.858", "H 4.542 1.197 1.170", "H 3.216 2.570 -0.291", "H 2.397 2.018 1.894", "H 2.671 -1.787 -3.021", "H 1.683 0.394 -3.247", "H 0.317 -1.476 -2.625", "H -3.274 -0.250 0.636", "H -1.879 0.812 1.949", "H -0.433 0.543 2.793", "H -0.859 2.100 2.366", "H -0.368 1.009 1.177", "H -1.481 -3.249 0.860", "H -0.398 -2.223 0.460", "H -2.557 -0.145 -1.016", "H -2.361 -1.528 -0.247", "H -2.006 1.870 -1.799", "H -0.817 0.992 -1.325"], "held point 1": ["F -3.090 -1.017 -0.473", "Si -1.493 -1.162 -0.677", "F -1.271 -2.749 -0.513", "Si -0.941 -0.403 -2.810", "Si -1.571 2.681 -1.022", "F -0.913 -0.535 0.679", "F 1.103 -1.553 3.339", "N 0.706 1.110 2.544", "O 1.347 -1.345 -0.732", "O 1.534 -2.905 1.405", "O 1.352 1.317 -0.175", "H -0.875 -1.646 -3.631", "H -2.058 0.431 -3.310", "H 0.351 0.299 -2.888", "H -1.741 3.850 -0.054", "H -1.810 3.458 -2.313", "H -2.978 2.113 -0.875", "H 1.273 -2.146 2.506", "H 1.245 1.738 3.150", "H -0.288 1.350 2.616", "H 0.845 0.127 2.850", "H 1.014 1.223 1.547", "H 1.491 -0.379 -0.569", "H 1.919 -1.580 -1.478", "H 1.485 -2.329 0.587", "H 0.840 -3.575 1.298", "H 2.043 1.928 -0.476", "H 0.480 1.698 -0.525"], "intermediate 2": ["F 1.219 0.878 -1.902", "Si 0.992 -0.577 -2.538", "F 2.429 -0.956 -3.160", "Si 0.129 -2.256 -1.176", "Si 2.873 -0.703 1.090", "F -1.593 0.291 -1.549", "F 0.109 -0.313 -3.858", "N -0.586 2.580 -0.273", "O -2.985 -0.508 0.191", "O 0.480 1.357 1.994", "O -1.736 -0.157 2.472", "H -0.082 -1.731 0.188", "H 1.094 -3.380 -1.173", "H -1.152 -2.708 -1.771", "H 4.375 -0.448 0.975", "H 2.667 -1.167 -0.354", "H 2.970 -2.102 1.697", "H 1.271 0.753 1.768", "H 0.103 3.104 -0.821", "H -2.238 -0.063 -0.772", "H -1.348 3.212 -0.001", "H -0.966 1.799 -0.841", "H -2.516 -0.374 1.076", "H -3.812 -0.001 0.239", "H -0.132 2.183 0.589", "H 0.783 1.914 2.730", "H -0.909 0.375 2.340", "H -1.439 -1.003 2.841"], "held point 2": ["F 2.693 -2.003 -1.384", "Si 1.152 -1.558 -1.418", "F 0.396 -2.686 -0.558", "Si 0.308 -1.319 -3.583", "Si 1.779 0.660 3.057", "F -1.870 -0.293 -1.456", "F 1.103 -0.230 -0.524", "N -0.606 2.194 -1.358", "O -0.658 -2.028 2.142", "O -2.113 -0.166 0.883", "O -0.728 2.072 1.450", "H 1.350 -1.823 -4.510", "H 0.051 0.117 -3.824", "H -0.923 -2.132 -3.694", "H 1.530 -0.847 3.222", "H 2.296 0.881 4.477", "H 3.140 0.516 2.382", "H -1.590 -0.885 1.343", "H -0.568 2.283 -0.315", "H 0.106 -1.552 2.528", "H -1.100 1.306 -1.582", "H -1.110 2.990 -1.761", "H 0.067 1.727 1.986", "H -0.269 -2.583 1.446", "H 0.345 2.168 -1.742", "H -1.668 0.688 1.147", "H -1.989 -0.269 -0.348", "H -1.128 2.770 1.994"], "intermediate 3": ["F -1.688 -2.227 0.603", "Si -1.696 -0.743 1.487", "F -1.791 0.763 2.347", "Si 0.550 -0.934 2.120", "Si 2.448 -1.029 -1.578", "F -2.148 0.047 0.106", "F -2.969 -1.287 2.360", "N -0.781 -2.280 -2.047", "O -0.644 3.156 1.888", "O 0.775 2.947 -0.201", "O -0.111 1.100 -1.572", "H 0.614 -1.117 3.597", "H 1.268 0.326 1.793", "H 1.256 -2.071 1.479", "H 3.412 -0.883 -2.747", "H 2.771 -2.471 -1.213", "H 3.289 -0.345 -0.512", "H 0.719 3.773 -0.713", "H -1.419 -1.755 -2.656", "H -1.191 -2.359 -1.097", "H 0.136 -1.764 -1.972", "H -0.623 -3.214 -2.442", "H 0.179 3.055 0.645", "H -1.362 3.800 1.777", "H -1.088 2.294 2.058", "H 0.381 2.136 -0.810", "H 0.585 0.368 -1.607", "H -0.871 0.715 -1.094"], "saddle 2": ["F -1.648 -2.169 0.622", "Si -1.661 -0.680 1.499", "F -1.765 0.827 2.351", "Si 0.590 -0.855 2.118", "Si 2.388 -0.996 -1.632", "F -2.117 0.100 0.112", "F -2.929 -1.231 2.377", "N -0.890 -2.199 -2.069", "O -0.830 3.290 1.748", "O 0.837 2.882 -0.176", "O -0.102 1.136 -1.568", "H 0.668 -1.033 3.595", "H 1.299 0.407 1.781", "H 1.297 -1.991 1.476", "H 3.342 -0.884 -2.812", "H 2.601 -2.469 -1.313", "H 3.282 -0.404 -0.557", "H 0.186 3.060 0.593", "H -1.551 -1.658 -2.637", "H -1.254 -2.292 -1.101", "H 0.030 -1.694 -2.027", "H -0.758 -3.126 -2.489", "H 1.659 2.549 0.226", "H -1.577 3.840 1.464", "H -1.219 2.416 1.974", "H 0.391 2.033 -0.841", "H 0.594 0.385 -1.631", "H -0.862 0.756 -1.084"], "the products' complex": ["F -1.152 -1.680 -2.990", "Si 0.086 -1.069 -2.105", "F 1.165 -2.192 -2.786", "Si 1.439 0.705 -2.826", "Si 2.701 -0.540 1.042", "F -1.063 0.052 -1.380", "F 0.219 -1.809 -0.638", "N -0.672 2.033 0.618", "O -3.293 -0.671 0.113", "O -0.474 0.580 2.976", "O -1.338 -1.720 1.792", "H 1.281 0.852 -4.300", "H 2.872 0.416 -2.557", "H 1.096 2.007 -2.197", "H 3.791 0.102 1.820", "H 3.296 -1.379 -0.026", "H 1.883 -1.378 1.948", "H 1.862 0.517 0.431", "H 0.185 2.568 0.440", "H -2.598 -0.372 -0.507", "H -1.474 2.672 0.621", "H -0.794 1.329 -0.132", "H -2.123 -1.386 1.297", "H -3.701 0.145 0.440", "H -0.600 1.541 1.548", "H -1.122 0.829 3.652", "H -0.790 -0.292 2.620", "H -0.680 -1.861 1.089"], "saddle 3": ["F -1.046 -0.581 -3.394", "Si 0.165 -0.748 -2.339", "F 0.932 -2.008 -3.045", "Si 1.745 0.955 -2.218", "Si 2.574 -1.778 0.828", "F -0.970 1.023 -1.344", "F -0.427 -1.498 -1.044", "N -0.291 2.088 1.072", "O -3.021 0.171 -0.396", "O 0.082 -0.339 2.412", "O -2.341 -1.185 1.595", "H 3.044 0.485 -2.759", "H 1.917 1.407 -0.821", "H 1.261 2.081 -3.056", "H 2.526 -3.281 0.556", "H 4.065 -1.701 1.157", "H 2.691 -1.341 -0.631", "H 0.884 -0.805 1.979", "H -0.528 1.770 0.105", "H -2.137 0.565 -0.834", "H -1.076 2.619 1.465", "H -0.106 1.240 1.661", "H -2.753 -0.378 0.468", "H -3.583 0.916 -0.119", "H 0.541 2.686 1.051", "H 0.257 -0.358 3.367", "H -1.450 -0.901 1.942", "H -2.956 -1.102 2.340"]}, "notes_on_the_results": {"doubts": ["The highest point of the climb is held point 1, and no saddle, so the barrier is only a rough one.", "The structures' own method gives a barrier 30 kJ/mol higher, so ωB97M-V's own saddle may lie elsewhere."]}, "run_times": ["search by a learned potential (OrbMol-v2) plus a model of solvation (28 atoms): 776 s on 32 vCPUs (AMD EPYC).", "convergence of saddles, with the descents to their ends, by B3LYP-D4 in C-PCM water, in PySCF, 8 runs (28 atoms): 463 to 1,399 s each on 8 vCPUs (AMD EPYC, Intel Xeon).", "relaxation of the lowest candidates by B3LYP-D4 in C-PCM water, in PySCF, 7 runs (28 atoms): 60 to 686 s each on 8 vCPUs (AMD EPYC, Intel Xeon).", "vibrations by B3LYP-D4 in C-PCM water, in PySCF, 11 runs (28 atoms): 505 to 804 s each on 32 vCPUs (AMD EPYC, Intel Xeon).", "def2-TZVPD single points in PySCF, in four functionals in SMD water, and in ωB97M-V also in C-PCM and a vacuum, 20 runs (2 to 28 atoms): 11 to 1,650 s each on 4 vCPUs (AMD EPYC, Intel Xeon).", "search by a learned potential (OrbMol-v2) plus a model of solvation, 5 runs (11 to 28 atoms): 17 to 1,185 s each on 16 vCPUs (AMD EPYC).", "relaxed scan of a bond by B3LYP-D4 in C-PCM water, in PySCF, 2 runs (28 atoms): 1,110 to 7,704 s each on 8 vCPUs (AMD EPYC).", "relaxation of the lowest candidates by B3LYP-D4 in C-PCM water, in PySCF, 7 runs (2 to 17 atoms): 12 to 290 s each on 4 vCPUs (AMD EPYC).", "vibrations by B3LYP-D4 in C-PCM water, in PySCF, 4 runs (2 to 11 atoms): 7 to 132 s each on 4 vCPUs (AMD EPYC, Intel Xeon).", "vibrations by B3LYP-D4 in C-PCM water, in PySCF, 2 runs (17 atoms): 160 to 161 s each on 16 vCPUs (AMD EPYC).", "search by a learned potential (OrbMol-v2) plus a model of solvation, 3 runs (2 to 8 atoms): 11 to 22 s each on 4 vCPUs (AMD EPYC)."]}